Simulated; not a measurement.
{"formula": "ScGa3N4", "space_group": "Cm", "property": "point defect", "of": {"defect": "interstitial H"}, "method": {"name": "HSE06 supercell at one k-point, with the atoms relaxed from where r²SCAN left them after a search in PBEsol, and corrected for its size, with r²SCAN's changes of energy in a larger supercell of 144 atoms", "program": "VASP 6.6.1, with our DFT code for the band gap and the permittivities, and pydefect 0.10.1 for the correction", "known_error": "Hydrogen's levels were 0.09 eV from measured ones on average in eight semiconductors, though in wide gaps it came out deep where a shallow state is also seen; those tests had no larger supercell and no relaxation in the hybrid."}, "notes": ["Charges from +1 to −1 were calculated, in a supercell of 72 atoms whose images lie 9.8 Å apart. There, at one mean-value k-point, away from Γ, VASP relaxed 29 defect structures with PBEsol, and then, with r²SCAN, the best at each charge that the defect held. A relaxation stops, often at its first step in the second functional, once it is predicted to gain under 4 meV more in the first or 8 meV in the second, and that gain is counted. One that runs out of steps may have up to 50 meV left. The size correction (after Kumagai and Oba) uses a static permittivity of 10.5 to 11.8 by axis.", "Only its likeliest places were calculated, so a lower one may have been missed. Only the nearest neighbours are listed, so longer bonds may be left out.", "The remaining notes are on the crystal's structure and ground state.", "The gap in r²SCAN is typically 20 to 30% too narrow, by our tests."], "caution": "Some of these results are doubtful; see the notes after them.", "values": {"host_band_gap_eV": 3.39, "stable_charges": [1, -1], "transition_levels": [{"charges": "+1/-1", "above_valence_band_eV": 2.8, "below_conduction_band_eV": 0.59}]}, "structure": {"cell": {"a": 11.922, "b": 3.263, "c": 5.664, "beta": 118.33}, "sites": [["Sc", "2a", 0, 0, 0], ["Ga", "2a", 0.2433, 0, 0.9038], ["Ga", "2a", 0.4974, 0, 0.4916], ["Ga", "2a", 0.7493, 0, 0.4161], ["N", "2a", 0.057, 0, 0.7067], ["N", "2a", 0.3067, 0, 0.3015], ["N", "2a", 0.5645, 0, 0.242], ["N", "2a", 0.8014, 0, 0.8011]], "relaxed_in": "r²SCAN", "starting_structure": "an ordered model of a disordered alloy, made by putting other elements into a structure from the Materials Project or the Crystallography Open Database and relaxing it with the learned potential PET-OMat"}, "ground_state": {"method": "r²SCAN", "program": "our DFT code", "energy_above_hull_meV_per_atom": 135, "magnetic_order": "none"}, "notes_on_the_results": {"notes": ["VASP then relaxed the perfect cell and three of the defect's structures in HSE06, on the same lattice. The perfect cell's atoms moved by up to 0.01 Å, which gained 0.01 eV, and the defect's structures were given the same moves beforehand. The valence-band top is the perfect cell's highest level, moved by r²SCAN's step from its k-point to the true top, and the gap of 3.4 eV is HSE06's by our DFT code.", "With r²SCAN, VASP also relaxed the states that are stable or nearly so in a larger supercell, of 144 atoms whose images lie 12.4 Å apart, and corrected them likewise. That changed their energies by −0.02 eV at +1, +0.01 eV at 0 and −0.02 eV at −1. HSE06 wasn't run in that cell, and its energies at those charges are given the same changes.", "As the Fermi level rises through the gap, the defect's charge goes from +1 to −1. (+1/−1) lies 2.80 eV above the valence-band top and 0.59 eV below the conduction-band bottom. It takes more than one electron at once (negative U), and there the charge 0 lies 0.56 eV higher by a hydrogen-like estimate.", "Counting from the valence-band top, the study from r²SCAN's energies, in the same gap, has (+1/−1) at 2.74 eV.", "At a charge of +1, it has 1 N at 1.03 Å. At a charge of −1, it has 2 Sc at 1.91 Å and 1 Ga at 1.91 Å.", "The defect's own relaxation in HSE06 gained 0.01 eV at +1, 0.01 eV at 0 and 0.01 eV at −1.", "From H₂ gas at 1000 K and 1 bar, whatever else that would form, H⁺ costs −0.94 eV with the Fermi level at the valence-band top.", "HSE06 often makes so wide a gap too narrow, by a few tenths of an eV or, in the widest, by over 2 eV, so levels may lie further from one edge or both than is given, and one just inside the true gap may be missed."]}, "run_times": {"this_property": ["Our DFT code, r²SCAN single point (8 atoms, 96 k-points): 5 s on 4 vCPUs (Intel Xeon 6975P-C).", "Our DFT code, HSE06 single point with band energies (8 atoms, 108 k-points, bands at 4 k-points): 42 s on 16 vCPUs (AMD EPYC).", "Our DFT code, r²SCAN single point with band energies (8 atoms, 225 k-points, bands at 4 k-points): 8 s on 4 vCPUs (AMD EPYC 9R45).", "Our DFT code, r²SCAN DFPT Γ-point phonons, permittivity and Born charges with their ground state (8 atoms, 160 k-points, further k-points of its own for the field's response): 17 s on 16 vCPUs (AMD EPYC).", "pydefect, finite-size charge corrections, 35 runs: 2 to 4 s each on 4 vCPUs (AMD EPYC), summing to 81 s.", "Its runs, timed or not, include those on the perfect crystal, and the semilocal search for the defect's structures."]}}